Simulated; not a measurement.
{"formula": "La2YSn2", "space_group": "P4/mbm", "property": "relaxed structure and formation energy", "method": {"name": "r²SCAN", "program": "dft", "known_error": "On alloys and other crystals with few anions or none in our tests, it missed measured formation enthalpies by 0.05 eV per atom and volumes by 1.5% on average. Its competing phases and elements may have used any of our builds. Put on one zero, their energies agreed within 0.13 meV per atom in nine of ten, but about one magnetic run in fifty ended in another state."}, "notes": ["A learned potential took the relaxation's first steps, and DFT finished it. No distortion of lower symmetry was looked for, except any that an order of spins or orbitals brings, so the crystal may be unstable against one.", "The values with spin–orbit coupling rest on a further run, with no atom moved and the spins started along c. All the others leave it out.", "The hull is built from a list of measured and predicted phases of these elements, in the same method. Most of those were relaxed by a learned potential and then loosely by DFT, which in a few left the potential's cell as it was.", "In our tests the cohesive energies of 22 transition metals missed by 0.4 eV per atom on average, and a compound carries its elements' errors in proportion.", "The states at the Fermi level are averaged over about 0.1 eV.", "The formation energy is relative to double hcp La, hcp Y (ferromagnetic in r²SCAN, unlike the real metal; the moments lower that metal by about 40 meV per Y atom) and grey Sn.", "Our list of phases has no other structure of this formula, so none was compared.", "r²SCAN puts grey tin, the reference for Sn, about 0.1 eV per atom too far below white tin, the metal (against the real difference in Mehl et al., arXiv:2010.07168). So a metal's formation energy can be about 0.1 eV too high for each Sn atom, as our fit to measured intermetallics also finds, with a wide scatter. That changes its energy above the hull only where elemental Sn is a competing phase."], "caution": "Some of these results are doubtful; see the notes after them.", "structure": {"cell": {"a": 8.236, "c": 4.733}, "sites": [["La", "4g", 0.1723, 0.6723, 0], ["Y", "2b", 0, 0, 0.5], ["Sn", "4h", 0.3712, 0.8712, 0.5]], "relaxed_in": "r²SCAN", "before_relaxation": {"source": "a calculated one from the Alexandria database", "space_group": "P4/mbm", "cell": {"a": 8.223, "c": 4.724}, "sites": [["La", "4g", 0.1722, 0.6722, 0], ["Y", "2b", 0, 0, 0.5], ["Sn", "4h", 0.3705, 0.8705, 0.5]]}}, "values": {"formation_energy_eV_per_atom": -0.864, "energy_above_hull_meV_per_atom": 25, "cohesive_energy_eV_per_atom": 4.56, "band_gap_eV": 0.0, "states_at_fermi_level_per_eV_per_atom": 0.59, "unenhanced_sommerfeld_coefficient_mJ_per_K2_per_mol_of_atoms": 1.38, "density_g_per_cm3": 6.25, "volume_Å3_per_atom": 32.1, "magnetic_order": "ferromagnetic", "kind_of_order_is_decided_in_this_method": true, "net_moment_μB_per_formula_unit": 0.67, "formation_energy_with_spin_orbit_eV_per_atom": -0.868, "band_gap_with_spin_orbit_eV": 0.0, "states_at_fermi_level_with_spin_orbit_per_eV_per_atom": 0.62, "dimensions_of_bonding": 3, "is_polar": false, "nearest_neighbours_Å": {"Sn–Sn": 3.0, "Y–Sn": 3.24, "La–Sn": 3.31}, "neighbours": {"La": "6 Sn (2 at 3.31 and 4 at 3.45 Å), 4 Y at 3.86 Å and 1 La at 4.01 Å", "Y": "4 Sn at 3.24 Å and 8 La at 3.86 Å", "Sn": "1 Sn at 3.00 Å, 2 Y at 3.24 Å and 6 La (2 at 3.31 and 4 at 3.45 Å)"}, "lowest_mixture_of_other_formulas": [{"formula": "La4Sn3", "space_group": "I-43d", "share_of_atoms": 0.467, "formation_energy_eV_per_atom": -0.931, "structure_is_by_analogy": true}, {"formula": "Y5Sn3", "space_group": "P6_3/mcm", "share_of_atoms": 0.32, "formation_energy_eV_per_atom": -0.866, "structure_is_from": "the Materials Project"}, {"formula": "La5Sn3", "space_group": "P6_3/mcm", "share_of_atoms": 0.213, "formation_energy_eV_per_atom": -0.832, "structure_is_from": "the Materials Project"}], "energy_above_that_mixture_meV_per_atom": 25}, "notes_on_the_results": {"notes": ["The relaxed crystal is itself among the listed phases, one from Alexandria.", "DFT often gives a metal weak moments that the real one lacks, so this one's may not be real."]}, "run_times": {"relaxation_and_ground_state": ["The learned potential PET-MAD, first guess at the structure, which DFT may not use (10 atoms): 10 s on 4 vCPUs (AMD EPYC).", "r²SCAN single point, 6 runs (10 atoms): from 11 s (160 k-points, light settings) to 35 s (192 k-points, spin-polarised, light settings) on 4 vCPUs (AMD EPYC), summing to 2.2 min.", "r²SCAN single point, 5 runs (spin-polarised): from 15 s (10 atoms, 252 k-points) to 23 s (10 atoms, 160 k-points, light settings) on 16 vCPUs (AMD EPYC), summing to 96 s.", "r²SCAN relaxation, 2 runs (10 atoms, 128 k-points, 4 steps): 11 s and 23 s (spin-polarised) on 16 vCPUs (AMD EPYC).", "r²SCAN single point with band energies (10 atoms, 252 k-points, bands at 98 k-points, spin-polarised): 33 s on 16 vCPUs (AMD EPYC).", "r²SCAN single point with density of states (10 atoms, 54 k-points, 432-point k-mesh for the density of states, spin-polarised): 19 s on 16 vCPUs (AMD EPYC).", "r²SCAN+SOC single point with density of states (10 atoms, 54 k-points, 432-point k-mesh for the density of states): 48 s on 16 vCPUs (AMD EPYC).", "Together these used 71 vCPU-minutes."]}}